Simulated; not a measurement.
{"step": "cyclo[C(CH2CH3)(SiH)CHCHCHCH]* → cyclo[C(CH2CH3)(Si)CHCHCHCH]* + H*", "face": "NiSi₂(111)", "about": "Part of a network of reactions for the thermal atomic layer deposition of NiSi2 on itself. The slab was cut from the crystal at rev-vdW-DF2's lattice (a = 5.437 Å), and is 10.9 Å thick, with its lowest 50% of atoms held and Si outermost. In rev-vdW-DF2 it had the lowest surface energy of 18 endings of 9 low-index faces that aren't polar, each in its smallest cell, at chemical potentials midway between those of the film's equilibria with its two neighbouring solids. In rev-vdW-DF2's tests of this slab with Cl, CO and an adatom, a finer k-mesh than the energies' moved an energy of adsorption by up to 0.02 eV (2.5%), a wider cell (where the site was the same) by 0.009 eV (1.1%), and more held layers by 0.01 eV (1.2%), where the percentages are of those energies' mean size.", "method": "Plane-wave PAW DFT in our DFT code. rev-vdW-DF2 made the structures and vibrations, from starts that learned potentials proposed, and r²SCAN+rVV10, optB88-vdW and RPBE are single points on those structures. optB88-vdW is close kin to rev-vdW-DF2, so their agreement shows little, and RPBE has no dispersion, so it binds large fragments too weakly. A star marks what is adsorbed. Each fragment is alone in its cell on a clean face, where a film that grows is crowded and rough. Energies are electronic, with no zero-point energy unless they say so. The slab is Ni36Si72, with its lowest 54 atoms held, in a cell of 1.15 nm² by 30 Å, with a dipole correction. Its k-mesh is 2×2 shifted for structures and 3×3 shifted for energies, which are extrapolated from a Gaussian smearing of 0.2 eV. Each energy had a search for lower electronic states. rev-vdW-DF2's also tested for a magnet, and the other methods have spin only where it found one. Wavenumbers are with the slab held still, so by the reduced mass the stretch of a bond to one of its atoms is too low, by up to about half where that atom is much the lighter. Reactants and products are each at their lowest found, and apart, from runs that aren't among those timed here. Atoms count as bonded within 1.22 times the sum of their covalent radii plus 0.1 Å, and hollows of different stacking aren't told apart.", "search": "The learned potential PET-MAD began 18 scans and 40 guesses with the bonds half made, and refined the lowest, which it also tried at 24 other places. Another learned potential climbed from 32 copies of the lowest tops. DFT tried 3 of the lowest paths, and a lower one may exist. Moves between sites and conformers are taken to be faster than the step. One calculator jumped between all these structures, which is the likely cause of any warning on its trajectory's energy.", "known_errors": ["Against 15 barriers of small molecules on Ru, Rh, Ir and NiAl, derived from measurements (three are those of functionals that match molecular beams, one of them RPBE), the mean absolute error was 0.41 eV (46% of the mean size) in rev-vdW-DF2, 0.50 (55%) in r²SCAN+rVV10, 0.35 (39%) in optB88-vdW and 0.16 (18%) in RPBE. On average rev-vdW-DF2 put the 7 from the gas 0.56 eV (77%) too low, the 5 splittings on the surface 0.29 eV (31%) too low and the 3 recombinations 0.28 eV (22%) too high. In rev-vdW-DF2, 29 differences between them of over 0.2 eV (0.87 on average) were 58% off, and 86% had the right sign. So rev-vdW-DF2 missed our pass mark (0.2 eV and 25%, with differences under 50% off and 85% right in sign). RPBE met it. Trends between faces are barely tested. No measured case had a halogen, a precursor or a large ligand, or was on Mo or a silicide.", "A random 162 steps were searched again on PET-MAD alone, about three times as hard and from another seed. In rev-vdW-DF2 its top was over 0.1 eV lower (about 14% of a typical barrier) in 24, and that much higher in 11. Only 10 of the lower ones were converged saddles that lead to the products, and those were at most 0.5 eV lower.", "As a test of the program alone, VASP made r²SCAN+rVV10 single points on the same structures for 1099 steps of smaller fragments without spin. Its barriers differed from our DFT code's by a mean 0.004 eV (0.6% of their mean size), and by at most 0.03."], "outcome": "The top is a saddle that was converged on DFT's forces, with a negative curvature along its mode. DFT relaxations from its two sides gave the structures before and after it. Those could stop at 0.05 eV/Å, so either may be a shelf and no true minimum.", "top_above_the_reactants_eV": {"r²SCAN+rVV10": 1.04, "optB88-vdW": 1.04, "RPBE": 0.79}, "reaction_energy_eV": {"rev-vdW-DF2": 0.13, "r²SCAN+rVV10": 0.09, "optB88-vdW": 0.11, "RPBE": 0.12, "range": "0.04 eV, 36% of their mean size (0.04 eV without RPBE)", "signs": "agree"}, "rates": {"about": "By transition-state theory, at kT/h over the highest in free energy of the top and the two sides, with no tunnelling, diffusion or count of equivalent paths. Where two fragments meet, a constant is per site, and is to be multiplied by both coverages. The adsorbate's atoms vibrate harmonically on a rigid slab, with imaginary modes and those under 50 cm⁻¹ raised to that, which understates the entropy of what is loosely bound.", "°C": [200, 300, 400], "forward": {"rev-vdW-DF2_zero_point_change_to_the_top_eV": -0.11, "rev-vdW-DF2_prefactor_over_the_top_at_300_°C_per_s": "7.9e+13", "log10_rate_constant_per_s": {"rev-vdW-DF2": [4.6, 6.3, 7.5], "r²SCAN+rVV10": [3.9, 5.7, 7.0], "optB88-vdW": [3.9, 5.7, 7.0], "RPBE": [6.5, 7.9, 8.9], "range": [2.6, 2.2, 1.9], "range_without_RPBE": [0.7, 0.6, 0.5]}}, "backward": {"rev-vdW-DF2_zero_point_change_to_the_top_eV": -0.1, "rev-vdW-DF2_prefactor_over_the_top_at_300_°C_per_s": "1.1e+14", "log10_rate_constant_per_s": {"rev-vdW-DF2": [6.0, 7.5, 8.5], "r²SCAN+rVV10": [4.8, 6.5, 7.7], "optB88-vdW": [5.1, 6.7, 7.9], "RPBE": [7.7, 8.9, 9.8], "range": [2.9, 2.4, 2.1], "range_without_RPBE": [1.2, 1.0, 0.8]}}}, "in_rev-vdW-DF2": {"apart": {"cyclo[C(CH2CH3)(SiH)CHCHCHCH]*": "Si to 1 Ni and 2 Si; C to 1 Si (×2)", "cyclo[C(CH2CH3)(Si)CHCHCHCH]*": "Si to 1 Ni and 2 Si; C to 1 Si (×2)", "H*": "H to 1 Si"}, "along_the_path": {"before": {"eV_against_the_top_on_the_structures_mesh": -0.34, "parting_Si9–H10_Å": 1.51, "bonded": "Si to 1 Ni and 2 Si"}, "top": {"eV_against_the_top_on_the_structures_mesh": 0.0, "parting_Si9–H10_Å": 1.83, "bonded": "Si to 1 Ni and 2 Si; H to 1 Si; C to 1 Si"}, "after": {"eV_against_the_top_on_the_structures_mesh": -0.5, "parting_Si9–H10_Å": 3.49, "bonded": "Si to 1 Ni and 2 Si; H to 1 Si; C to 1 Si"}}, "at_the_top": {"bonds_to_the_slab_Å": {"Si9–Si(s)": [2.37, 2.41], "Si9–Ni(s)": [2.39], "H10–Si(s)": [1.8], "C15–Si(s)": [2.07]}, "own_bonds_Å": {"C1–C5": 1.53, "C5–C8": 1.54, "C8–Si9": 2.04, "Si9–H10": 1.83, "C8–C11": 1.49, "C11–C13": 1.35, "C13–C15": 1.48, "C8–C17": 1.45, "C15–C17": 1.44}, "bader_charge_e": -0.31, "bader_charges_e": {"C1": 0.03, "C5": 0.06, "C8": -0.43, "Si9": 0.76, "C11": -0.05, "C13": -0.04, "C15": -0.42, "C17": -0.07}, "work_function_eV": {"clean": 4.74, "with_it": 3.91}, "d_band_centre_of_the_bonded_atoms_when_clean_eV": -2.67, "largest_move_of_a_slab_atom_Å": 0.24, "wavenumbers_cm-1": "626i 46 68 87 101 131 158 180 206 229 245 276 299 380 405 537 583 648 712 723 753 773 790 847 868 908 947 949 976 989 1036 1055 1068 1141 1181 1247 1265 1292 1315 1367 1370 1431 1445 1452 1523 2920 2942 2955 3001 3006 3019 3095 3115 3134", "structure_Å": "C1 0.00 0.00 4.62; H2 -0.80 0.66 4.99; H3 0.52 0.51 3.80; H4 0.72 -0.13 5.44; C5 -0.56 -1.35 4.18; H6 0.26 -2.02 3.88; H7 -1.06 -1.84 5.04; C8 -1.59 -1.28 3.04; Si9 -0.56 -0.64 1.40; H10 1.02 0.29 1.38; C11 -2.78 -0.39 3.15; H12 -2.75 0.62 3.54; C13 -3.87 -1.01 2.64; H14 -4.87 -0.60 2.56; C15 -3.49 -2.35 2.12; H16 -4.17 -3.21 2.23; C17 -2.10 -2.50 2.46; H18 -1.52 -3.41 2.33; Ni(s) -1.52 -1.16 -0.73; Si(s) -1.56 1.12 0.08; Si(s) 0.46 -2.33 0.08; Si(s) 2.14 0.94 0.13; Si(s) -3.45 -2.28 0.05"}}, "run_times": ["a search for a fragment's poses with the learned potential PET-MAD (126 atoms): 1,302 s on 16 vCPUs (Intel Xeon).", "a search for a step's saddles with the learned potential PET-MAD (126 atoms): 2,582 s on 16 vCPUs (Intel Xeon).", "rev-vdW-DF2 search for a saddle and its ends in our DFT code, with the learned potential PET-MAD choosing the steps, 2 runs (126 atoms): 270 to 1,277 s each on 16 vCPUs (AMD EPYC, Intel Xeon).", "rev-vdW-DF2 relaxation of a slab in our DFT code (108 atoms): 33 s on 16 vCPUs (AMD EPYC).", "rev-vdW-DF2 single point on a slab in our DFT code, with a search for lower electronic states, 3 runs (108 to 126 atoms): 26 to 851 s each on 16 vCPUs (AMD EPYC, Intel Xeon).", "r²SCAN+rVV10 single point on a slab in our DFT code, with a search for lower electronic states, 2 runs (108 to 126 atoms): 154 to 211 s each on 16 vCPUs (AMD EPYC).", "optB88-vdW single point on a slab in our DFT code, with a search for lower electronic states, 2 runs (108 to 126 atoms): 47 to 85 s each on 16 vCPUs (AMD EPYC, Intel Xeon).", "RPBE single point on a slab in our DFT code, with a search for lower electronic states, 2 runs (108 to 126 atoms): 34 to 99 s each on 16 vCPUs (AMD EPYC, Intel Xeon).", "searches for saddles and their ends with a learned potential, and not DFT (126 atoms): 34 s on one shared H100.", "rev-vdW-DF2 force constants of an adsorbate by finite differences in our DFT code, 3 runs (126 atoms): 622 to 783 s each on 16 vCPUs (AMD EPYC)."]}